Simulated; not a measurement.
{"formula": "TlPdTc2O8", "space_group": "P-1", "property": "refractive index and optical absorption", "method": {"name": "r²SCAN by independent particles, moved to HSE06's gap, without excitons, local fields, phonons or spin–orbit coupling", "program": "dft", "known_error": "We have no test on magnets, and in our tests on 54 other crystals with direct gaps over 1.2 eV, it missed the refractive index measured below the gap by 3% on average."}, "notes": ["Spin–orbit coupling, which is left out, may change the gap and this spectrum.", "The onsets share the error of HSE06's gap. In our one test on a magnet of a 4d or 5d metal HSE06's gap was about 2 eV wider than the measured one, and in 44 magnetic insulators of 3d metals it missed by 0.7 eV on average.", "The remaining notes are on the crystal's structure and ground state.", "r²SCAN can choose the wrong magnetic order, or give one to a crystal that really has none."], "caution": "Some of these results are doubtful; see the notes after them.", "structure": {"cell": {"a": 4.923, "b": 5.02, "c": 8.682, "alpha": 87.54, "beta": 79.24, "gamma": 73.13}, "sites": [["Tl", "1a", 0, 0, 0], ["Pd", "1b", 0, 0, 0.5], ["Tc", "2i", 0.3791, 0.4299, 0.2716], ["O", "2i", 0.1529, 0.7734, 0.2898], ["O", "2i", 0.2708, 0.5757, 0.7333], ["O", "2i", 0.2865, 0.2262, 0.4277], ["O", "2i", 0.3683, 0.2856, 0.0976]], "relaxed_in": "r²SCAN", "starting_structure": "a calculated one from the Alexandria database"}, "values": {"refractive_index_at_long_wavelengths": 2.66, "electronic_permittivity": 7.2, "refractive_index_at_589_nm": 2.62, "refractive_index_at_589_nm_by_polarisation": {"at 12° from b": 2.36, "at 30° from a": 2.41, "at 40° from c": 3.06}, "birefringence_at_long_wavelengths": 0.898, "birefringence_at_589_nm": 0.702, "abbe_number": null, "onset_of_direct_absorption_at_1_per_μm_eV": 1.4, "onset_above_band_gap_eV": 0.01, "onset_of_direct_absorption_at_10_per_μm_eV": 1.4, "direct_absorption_at_589_nm_per_μm": 22, "efficiency_of_an_ideal_solar_cell_0.5_μm_thick_by_direct_absorption_percent": 32.9}, "ground_state": {"method": "r²SCAN", "program": "dft", "energy_above_hull_meV_per_atom": 42, "magnetic_order": "antiferromagnetic"}, "notes_on_the_results": {"notes": ["Every transition is moved up by 0.74 eV, which makes the least direct gap 1.40 eV, as in HSE06. That is also its band gap, to within 0.02 eV.", "The transition across r²SCAN's least direct gap is weak: its Kane energy 2|p|²/m is 0.27 eV, as a mean over polarisations. No transition at that point up to 3.0 eV higher has a mean Kane energy of 1 eV. But absorption is strong just above that gap, so the transition across the least direct gap doesn't describe the edge.", "Some polarisation reaches 1 per μm at 1.40 eV, and at 2.13 eV all of them do, a spread of 0.73 eV. The first polarisation lies along b and the last at 34° from a, 85° apart.", "Up to 8 eV, the mean ε₂, smoothed by 0.1 eV, has 5 peaks, of which the lowest in energy and the most prominent are 8.7 at 1.5 eV, 5.5 at 2.1 eV, 4.6 at 3.2 eV and 7.6 at 5.2 eV.", "Light of 589 nm lies above the direct gap, so the index there is the real part of a complex one, which we haven't tested and which can change fast with the wavelength. The mean index doesn't rise from 656 nm to 486, where it is 2.65 and 2.40, so it has no Abbe number.", "The mean indices, the absorption, its onsets and the efficiency are from n and k averaged over the three principal polarisations, whose permittivities are the eigenvalues of the complex tensor. The electronic permittivity is the mean of those eigenvalues in the static limit, and so needn't be the mean index squared. At 589 nm the three polarisations have indices of 2.41, 2.44 and 3.00, and coefficients 4πk/λ of 0.74, 30 and 35 per μm. The principal polarisations aren't all linear here, so their indices differ from those of linear ones, which give the birefringence. The onsets that are given for single polarisations are for linear ones, which needn't be these. Where the polarisations differ much, a real film or powder can be far from their mean, depending on its grains' size and orientation.", "Sunlight (AM1.5G) offers 33.5 mA/cm² above the band gap of 1.38 eV, of which a film 500 nm thick on a mirror, with no reflection at its front, absorbs 32.9. With only the radiative loss of a perfect absorber with that gap, a film's efficiency would be 32.9%. That is as uncertain as the absorption near the edge.", "The shift exceeds the gap that it corrects, so the strength of the absorption near the edge is uncertain. Where that absorption is strong, the index is uncertain too, even at long wavelengths. In a magnet one shift for all transitions is crude, and those within an ion's own shell, which colour many such crystals, are missing. With Tl, spin–orbit coupling could lower the edge by anything from almost nothing to about 1.2 eV, and no value from this spectrum is corrected for that. If p, d or f levels of Tl form a band edge, spin–orbit coupling mixes them, which can brighten a weak or forbidden transition, though not one that parity forbids, and can shrink the spread between polarisations.", "HSE06 can hold up moments and open a false gap in a compound of a 4d or 5d metal that is really a metal, as many ruthenates and molybdates are.", "The remaining notes are on the crystal's structure and ground state.", "The crystal's relaxation began in space group C2/m with 12 atoms in the primitive cell, and didn't keep that symmetry.", "Without a U, the gap in r²SCAN of a compound with moments on an open d shell can be several times too narrow."]}, "run_times": {"this_property": ["HSE06 single point with band energies (24 atoms, 24 k-points, bands at 7 k-points, spin-polarised): 1.8 min on 16 vCPUs (Intel Xeon).", "PBEsol+U single point (24 atoms, 8 k-points, spin-polarised): 21 s on 4 vCPUs (Intel Xeon).", "PBEsol+U single point (24 atoms, 8 k-points, spin-polarised): 4 s on 16 vCPUs (Intel Xeon).", "PBEsol+U search for the lowest filling of the orbitals (24 atoms, 8 k-points, spin-polarised, light settings): 39 s on 4 vCPUs (Intel Xeon).", "HSE06 single point with band energies (24 atoms, 24 k-points, bands at 7 k-points, spin-polarised): 12 min on 16 vCPUs (Intel Xeon).", "r²SCAN single point with independent-particle optics (24 atoms, 128 k-points, 112 empty bands, k·p interpolation between the k-points, spin-polarised): 41 min on 16 vCPUs (Intel Xeon).", "r²SCAN single point with independent-particle optics (24 atoms, 128 k-points, 1 k-point for the optics, 63 empty bands, spin-polarised): 16 min on 4 vCPUs (Intel Xeon).", "Together these used 16 vCPU-hours."]}}